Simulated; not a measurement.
{"formula": "MoTe2", "space_group": "P6_3/mmc", "property": "point defect", "of": {"defect": "Co on Mo's site"}, "method": {"name": "r²SCAN+rVV10 supercell at one k-point, searched from several starting structures in PBEsol, corrected for its size, and set against HSE06's band edges, with the energies of the states that are stable or nearly so from a larger supercell of 114 atoms", "program": "VASP 6.6.1, with our DFT code for the band edges and the permittivity, and pydefect 0.10.1 for the correction", "known_error": "Twenty-nine levels of Ti to Cu, nearly all in tetrahedral semiconductors, were 0.2 eV from measured ones on average, but both in gaps of over 3.5 eV were 0.8 too high; formation energies were 0.5 eV off for Schottky and Frenkel pairs, nearly all in halides, and a like calculation of neutral oxygen vacancies was 0.8 eV off; those tests had no larger supercell."}, "notes": ["Charges from +3 to −3 were calculated, in a supercell of 54 atoms whose images lie 10.6 Å apart. There, at one mean-value k-point, away from Γ, VASP relaxed 41 defect structures with PBEsol, and then, with r²SCAN+rVV10, the best at each charge that the defect held. A relaxation stops, often at its first step in the second functional, once it is predicted to gain under 4 meV more in the first or 8 meV in the second, and that gain is counted. One that runs out of steps may have up to 50 meV left. The size correction (after Kumagai and Oba) uses a static permittivity of 9 to 20 by axis.", "The remaining notes are on the crystal's structure and ground state.", "Without spin–orbit coupling, a narrow gap in r²SCAN+rVV10 of a compound of Sb, Te, Hg or Tl can be too wide as well as too narrow."], "caution": "Some of these results are doubtful; see the notes after them.", "structure": {"cell": {"a": 3.542, "c": 14.18}, "sites": [["Mo", "2c", "1/3", "2/3", 0.25], ["Te", "4f", "1/3", "2/3", 0.6234]], "relaxed_in": "r²SCAN+rVV10", "starting_structure": "a measured one from the Crystallography Open Database"}, "values": {"host_band_gap_eV": 1.19, "stable_charges": [1, 0, -1, -2], "transition_levels": [{"charges": "+1/0", "above_valence_band_eV": 0.35, "below_conduction_band_eV": 0.83}, {"charges": "0/-1", "above_valence_band_eV": 0.76, "below_conduction_band_eV": 0.42}, {"charges": "-1/-2", "above_valence_band_eV": 1.14, "below_conduction_band_eV": 0.04}], "formation_energy_with_fermi_level_at_valence_band_top_eV": {"+2": 1.55, "+1": 1.43, "0": 1.79, "-1": 2.55, "-2": 3.69, "-3": 5.22}, "formation_energy_with_fermi_level_in_mid_gap_eV": 1.79, "growth_for_these_energies": {"favours_the_defect": "most", "chemical_potentials_from_elements_at_0_K_eV": {"Co": -0.58, "Mo": -0.92}, "in_equilibrium_with": ["solid CoTe₂ from the Materials Project"]}, "unpaired_electrons": {"+1": 0, "0": 1, "-1": 2, "-2": 1}, "capture_of_a_carrier": {"charge_before": -1, "captures": "hole", "zero_phonon_line_eV": 0.76, "relaxation_energy_eV": 0.03, "mean_phonon_energy_meV": null, "huang_rhys_factor": null, "classical_barrier_to_nonradiative_capture_eV": null, "emission_peak_if_radiative_eV": 0.74, "emission_width_at_300_K_eV": 0.09}}, "ground_state": {"method": "r²SCAN+rVV10", "program": "our DFT code", "energy_above_hull_meV_per_atom": 0, "magnetic_order": "none"}, "notes_on_the_results": {"notes": ["Aligned by the mean electrostatic potential, HSE06's valence-band top lies 0.22 eV below r²SCAN+rVV10's, and its conduction-band bottom 0.11 eV above r²SCAN+rVV10's, whose gap is 0.86 eV with the supercell's settings. These values leave out spin–orbit coupling, which narrows the ground state's gap by 0.02 eV. Unless it is said below, a deep level stays put while those edges move, so its depth changes by that edge's shift.", "With r²SCAN+rVV10, VASP also relaxed the states that are stable or nearly so in a larger supercell, of 114 atoms whose images lie 15.4 Å apart, and corrected them likewise. That changed their energies by +0.18 eV at +2, +0.25 eV at +1, +0.14 eV at 0, +0.06 eV at −1 and +0.02 eV at −2. The results include those changes, while the structures, the relaxation that follows a capture and any other state's energy are the first cell's. Counting from the valence-band top, the first cell alone gave (+1/0) at 0.46 eV; (0/−1) at 0.85 eV; (−1/−2) at 1.19 eV. A still larger cell might move (+1/0) and the formation energy by up to as much again, either way.", "At a charge of −1, with two unpaired electrons and 68% of the atoms' spin on one Co and two Mo, it has 6 Te at 2.57 Å, where Mo had 6 Te at 2.72 Å. At a charge of −2, with one unpaired electron and 86% of the atoms' spin on five Mo and one Co, it has 6 Te at 2.56 to 2.59 Å, where Mo had 6 Te at 2.72 Å. At a charge of 0, with one unpaired electron and 71% of the atoms' spin on three Mo and one Co, it has 6 Te at 2.56 to 2.61 Å, where Mo had 6 Te at 2.72 Å. At a charge of +1, it has 6 Te at 2.57 to 2.61 Å, where Mo had 6 Te at 2.72 Å.", "At a charge of −3 it or the atoms near it can rearrange, but the best such structure that was found misses being stable by 0.34 eV where it comes nearest: it has 5 Te at 2.47 to 2.64 Å and 2 Mo at 2.97 to 3.00 Å, where Mo had 6 Te at 2.72 Å, and lies 0.8 Å off the site.", "At a charge of −1 the defect can capture a hole from the valence-band top, which frees 0.76 eV. The atoms then move, by 3.3 amu^½ Å in mass-weighted distance, and give 0.03 eV to phonons, so the emission peaks at 0.74 eV. They relax too little within the cell for the phonons' energy to be told from noise, but by a classical estimate the band is 0.09 eV wide at half its height at 300 K. As it came, that energy is 18 meV, for a Huang–Rhys factor of 1.5, which is only for information. The two states' parabolas cross 5.1 eV up, which is the classical barrier to capture without light. Any error in HSE06's gap passes into these energies. This isn't the light of a transition within Co's own d or f shells, which wasn't calculated. With so little relaxation the barrier can't be told from noise either. In our tests in GaN, this method's emission peaks were 0.15 to 0.9 eV too low.", "Where Co has a partly filled d or f shell, its levels are less sure, since r²SCAN misplaces such a shell. That near the conduction-band bottom, and at so high a charge, (−1/−2) may not lie in the gap at all, given the error of the correction for the cell's size.", "At a charge of +2, where it isn't stable, the last carriers may be the band's own, which only so small a cell holds near the defect. The level (−1/−2) lies inside r²SCAN's own conduction band, and would leave the gap if it moved with that edge to HSE06's. Only the nearest neighbours are listed, so longer bonds may be left out."]}, "run_times": {"this_property": ["Our DFT code, r²SCAN single point, 2 runs (6 atoms): 9 s (363 k-points) and 11 s (98 k-points) on 4 vCPUs.", "Our DFT code, r²SCAN single point with band energies, 3 runs (6 atoms): from 5 s (243 k-points, bands at 14 k-points) to 10 s (243 k-points, bands at 91 k-points) on 4 vCPUs, summing to 21 s.", "Our DFT code, HSE06 single point with band energies (6 atoms, 128 k-points, bands at 3 k-points): 39 s on 16 vCPUs (AMD EPYC).", "Our DFT code, HSE06 single point (6 atoms, 128 k-points): 21 s on 16 vCPUs (AMD EPYC).", "Our DFT code, r²SCAN DFPT Γ-point phonons, permittivity and Born charges with their ground state (6 atoms, 243 k-points, 243-point k-mesh for the density and further k-points of its own for the field's response): 24 s on 16 vCPUs (AMD EPYC).", "pydefect, finite-size charge corrections, 51 runs: 2 to 4 s each on 4 vCPUs, summing to 2.2 min.", "Its runs, timed or not, include those on the perfect crystal, and any on an element, but not those behind its hull of competing phases."]}}